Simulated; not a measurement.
{"formula": "KRaBiTeO6", "space_group": "P4/nmm", "property": "refractive index and optical absorption", "method": {"name": "r²SCAN by independent particles, moved to HSE06's gap, without excitons, local fields, phonons or spin–orbit coupling", "program": "dft", "known_error": "In our tests on 54 crystals with direct gaps over 1.2 eV, it missed the refractive index measured below the gap by 3% on average, while Abbe numbers were about a quarter too high, and absorption near the edge was often only half the measured."}, "notes": ["If p, d or f levels of Bi and Te form a band edge, spin–orbit coupling mixes them, which can brighten a weak or forbidden transition, though not one that parity forbids.", "The onsets share the error of HSE06's gap. In our tests on 56 compounds of Tl, Pb or Bi, HSE06 without spin–orbit coupling missed the measured gap by 0.5 eV on average, and was usually too wide.", "Coordinates of k are in the reciprocal axes of the conventional cell.", "The remaining notes are on the crystal's structure and ground state.", "Nearly all the compounds of Ra from which the hull is built are copies of like elements' compounds, so a missing competing phase is likelier than usual.", "With spin–orbit coupling a gap in r²SCAN is usually too narrow, so it needn't be nearer the real one than the gap without."], "caution": "Some of these results are doubtful; see the notes after them.", "values": {"refractive_index_at_long_wavelengths": 2.1, "electronic_permittivity": 4.41, "refractive_index_at_589_nm": 2.18, "refractive_index_at_589_nm_by_polarisation": {"across c": 2.18, "along c": 2.17}, "birefringence_at_long_wavelengths": 0.013, "birefringence_at_589_nm": 0.016, "abbe_number": null, "onset_of_direct_absorption_at_1_per_μm_eV": 3.81, "onset_above_band_gap_eV": 1.28, "onset_of_direct_absorption_at_10_per_μm_eV": 3.98, "direct_absorption_at_589_nm_per_μm": 0, "efficiency_of_an_ideal_solar_cell_0.5_μm_thick_by_direct_absorption_percent": 0.2}, "structure": {"origin_choice": 2, "cell": {"a": 6.015, "c": 8.588}, "sites": [["K", "2a", 0.75, 0.25, 0], ["Ra", "2b", 0.75, 0.25, 0.5], ["Bi", "2c", 0.25, 0.25, 0.2295], ["Te", "2c", 0.25, 0.25, 0.7509], ["O", "2c", 0.25, 0.25, 0.5234], ["O", "2c", 0.25, 0.25, 0.9756], ["O", "8j", 0.0216, 0.0216, 0.7462]], "relaxed_in": "r²SCAN", "starting_structure": "a guess, made by putting other elements into another crystal's structure, with its cell estimated from like compounds, by learned potentials and a fit to DFT's volumes"}, "ground_state": {"method": "r²SCAN", "program": "dft", "energy_above_hull_meV_per_atom": 0, "magnetic_order": "none"}, "notes_on_the_results": {"notes": ["Every transition is moved up by 0.86 eV, which makes the least direct gap 3.77 eV, as in HSE06. The band gap in HSE06 is 2.53 eV, and without phonons nothing is absorbed between the two.", "The transition across r²SCAN's least direct gap, at a point near k = (0.47, 0, 0.5), is weak: its Kane energy 2|p|²/m is 0.25 eV, as a mean over polarisations (0.16 across c and 0.43 along c). That is summed over the 5 transitions within about 0.03 eV of the lowest. The first transition at that point whose mean Kane energy is 1 eV or more lies 0.36 eV higher.", "The polarisations' onsets lie close together: their spread, from where one reaches 1 per μm to where all do, is 0.02 eV.", "Up to 11 eV, the mean ε₂, smoothed by 0.1 eV, has peaks of 4.9 at 4.3 eV, 4.9 at 6.6 eV and 3.3 at 9.0 eV.", "The mean index rises by 0.0655 from 656 to 486 nm, for an Abbe number of 18.0, which doesn't count, since with phonons the crystal would absorb some of that light across its indirect gap.", "Sunlight (AM1.5G) offers 5.8 mA/cm² above the band gap of 2.53 eV, of which a film 500 nm thick on a mirror, with no reflection at its front, absorbs 0.1 by direct transitions. With only the radiative loss of a perfect absorber with that gap, a film's efficiency would be 0.2%. With so indirect a gap a real film also absorbs with a phonon's help, as silicon does, and could be far more efficient.", "Spin–orbit coupling, which is left out, narrows the least direct gap by 0.90 eV, and may move the onsets by as much. A solar cell's efficiency could be far from this one.", "The remaining notes are on the crystal's structure and ground state.", "The crystal's relaxation began in space group P2_1/m with 20 atoms in the primitive cell, and ended within 0.03 Å of the higher symmetry of space group P4/nmm.", "Without spin–orbit coupling, a wide gap in r²SCAN of an oxide of Bi is typically within about 10% of the measured edge of absorption."]}, "run_times": {"this_property": ["HSE06 single point with band energies (20 atoms, 36 k-points, bands at 7 k-points): 33 s on 32 vCPUs (Intel Xeon).", "r²SCAN single point with independent-particle optics, 2 runs (20 atoms, 60 k-points): 55 s (1 k-point for the optics, 43 empty bands) and 23 min (75 empty bands, k·p interpolation between the k-points) on 4 vCPUs (Intel Xeon).", "Together these used 1.9 vCPU-hours."]}}